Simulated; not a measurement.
{"formula": "AgNiO2", "space_group": "P6_3/mmc", "property": "electric field gradients and quadrupole couplings", "method": {"name": "r²SCAN+U (U = 2.4 eV on Ni)", "program": "our DFT code", "known_error": "In our tests on 74 crystals, none a known magnet or with a U, 83 quadrupole couplings lay typically 10% from the measured ones, but small ones can be far off, and in four salts with nearly degenerate d orbitals Fe's Mössbauer splittings were mostly 1.6 to 3 times too large."}, "notes": ["The gradients are for atoms at rest. Vzz is the tensor's principal value of largest size. A coupling is the size of eQVzz/h, for the isotope's tabulated quadrupole moment Q (Stone, IAEA, INDC(NDS)-0833, 2021).", "The gradient at Ni is less sure than the known error says. In our repeats of gradients over 0.3 × 10²¹ V/m² that passed our other checks, our DFT code's and VASP's sizes differed by over a quarter at 17 of 48 sites of Ni and 12 of 44 of Ir, against 4% of all others.", "The gradients are those of the magnetic state, whose order, uneven filling of the orbitals or slight distortion can give a site a gradient or an asymmetry that the structure's symmetry forbids. Where it makes a site's atoms differ, the largest is given. An NQR line leaves out the hyperfine field of that order, which would split it.", "The remaining notes are on the crystal's structure and ground state.", "r²SCAN+U can choose the wrong magnetic order, or give one to a crystal that really has none."], "caution": "Some of these results are doubtful; see the notes after them.", "values": {"sites": {"Ag": {"Vzz_1e21_V_per_m2": -17.1, "asymmetry": 0.0}, "Ni": {"Vzz_1e21_V_per_m2": 0.06, "asymmetry": 0.0, "isotope": "61Ni", "quadrupole_coupling_size_MHz": 0.241, "highest_NQR_line_MHz": 0.12}, "O": {"Vzz_1e21_V_per_m2": 1.82, "asymmetry": 0.0, "Vzz_axis": "along c (towards a neighbouring Ag)", "isotope": "17O", "quadrupole_coupling_size_MHz": 1.13, "highest_NQR_line_MHz": 0.339}}}, "structure": {"cell": {"a": 2.947, "c": 12.201}, "sites": [["Ag", "2c", "1/3", "2/3", 0.25], ["Ni", "2a", 0, 0, 0], ["O", "4f", "1/3", "2/3", 0.0815]], "relaxed_in": "r²SCAN+U (U = 2.4 eV on Ni)", "starting_structure": "a calculated one from the Materials Project"}, "ground_state": {"method": "r²SCAN+U", "program": "our DFT code", "energy_above_hull_meV_per_atom": 0, "magnetic_order": "ferromagnetic"}, "notes_on_the_results": {"notes": ["By Löwdin's projections, O's p orbital along the axis of Vzz holds 1.66 electrons, and the two across it 1.69 each on average. These counts move charge from anions to cations, so they compare only between sites with like neighbours, and to about 0.03 electron. In our tests an imbalance of under 0.2 electron followed the gradient poorly.", "At Ag and Ni, a coarser mesh of k-points may change the gradient by up to a quarter, or by 0.04 × 10²¹ V/m² where it is small.", "The remaining notes are on the crystal's structure and ground state.", "The electrons with a U may settle in several states, and this is the lowest that a search found in this cell.", "The crystal comes out as a metal with its U, which suits insulators: a U favours moments, and an order of charges or orbitals that would open a gap can be missed."]}, "run_times": {"this_property": ["Our DFT code, r²SCAN+U single point with electric field gradients, 2 runs (8 atoms, spin-polarised): 23 s (2,904 k-points) and 30 s (5,488 k-points) on 16 vCPUs (AMD EPYC).", "Our DFT code, r²SCAN+U single point (8 atoms, 1,156 k-points, spin-polarised): 48 s on 4 vCPUs (AMD EPYC).", "Together these used 17 vCPU-minutes."]}}